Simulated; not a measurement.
{"subject": "Diffusion of one Mo adatom at a close-packed step, with Ta in every second site of its edge, of Mo(110)", "series": ["Mo adatoms at a close-packed step of Mo(110), with a solute in its edge, in which the solute changes"], "substrate": "The cell has Mo₇₈Ta₂ and one adatom, in 10.89 × 11.76 Å at 90°, and is 24.7 Å high. It was cut from the bcc crystal (a = 3.143 Å in r²SCAN+rVV10), with close-packed rows along x, and its lowest 40 atoms are held. The slab is the vicinal (5 4 1) face, whose straight steps have no kinks and lie only four or five rows apart. The added element's arrangement is a chosen model, and wasn't compared with others, such as mixed, clustered or misfitted ones. The clean slab was relaxed in each semilocal method, also from one random shake, which found nothing lower by over 0.02 eV. No other reconstruction was tried, whatever the real face does.", "method": {"r²SCAN+rVV10": "Plane-wave PAW in the DFT code, with a cutoff of 450 eV (the middle of a smooth one), 3 × 3 k-points centred on Γ, Gaussian smearing of 0.15 eV extrapolated to zero, and a dipole correction. Spin is collinear, with a free moment. Each site and saddle is converged to 0.03 eV/Å on DFT's own forces, and each saddle's DFT curvature along its path is negative or nearly zero, unless a doubt says otherwise. Forces had an SCF tolerance of 1e-6 eV an atom, which is looser than the default. Each energy had the default, and the program's search for lower electronic states. In a magnetic slab that search keeps the order of the slab's moments.", "PBEsol": "Converged in the same way at its own lattice constant (-0.4%), with a cutoff of 420 eV. Its points began at r²SCAN+rVV10's, and it had no search of its own for other sites or paths.", "RPBE": "Converged in the same way at its own lattice constant (+1.0%), with a cutoff of 420 eV. Its points began at r²SCAN+rVV10's, and it had no search of its own for other sites or paths.", "search": "The learned potential PET-MAD-S v1.6.0, corrected to this case's 61 r²SCAN+rVV10 points, proposed the structures. From 35 unlike places it found 8 sites and traced 8 paths between sites, and 6 exchanges with one surface atom, of which DFT followed the lowest if it came within about 0.6 eV of the hops. Every energy here is DFT's, but which sites a saddle joins, and the stability of each point in other directions, rest on that corrected potential.", "left_out": "The energies have no zero-point or thermal part, and no spin–orbit coupling. The cell is neutral, and the surface has no defects but those named."}, "known_errors": ["Against 5 measured barriers along steps, r²SCAN+rVV10's median error is 35% (0.27 eV), and against 10 measured Ehrlich–Schwoebel barriers it is 0.15 eV (120% of their mean size), with 0.68 eV the worst. PBEsol's are 39% and 136%, and RPBE's 30% and 98%. Always guessing the median measured value would err by 18% and 0.05 eV (44%), so both miss our marks. It was noticed afterwards that one measured descent probably counts from a trap at the step's brink. Counted so, r²SCAN+rVV10's median error falls to 0.10 eV (85%), which still misses. Real steps have kinks, at which descent can be easier. On flat faces, mostly of metals, r²SCAN+rVV10's barriers have a median error of 26% against 87 measurements, which misses our mark of 20%.", "Against 26 measured adsorption energies of metal atoms, nearly all on metals, r²SCAN+rVV10's median error is 26% (0.53 eV; always guessing the measured median gives 15%), and it binds too strongly in 21. That misses our mark of 10%.", "A harder search from other starts, begun on another potential, was made for 7 random cases of this sort (1 slower one had not ended, and may do worse). It changed none of 27 barriers by over 0.03 eV, and 1 more had a value in only one of the searches. Rearranged structures are only met by chance, and it met one over 0.1 eV below the usual search's lowest in none of those cases.", "In 4 random cases at steps, one more layer with a finer k-mesh and more vacuum changed barriers by a mean of 0.02 eV (4% of their mean size) and at most 0.05 eV, and adsorption energies by a mean of 0.01 eV (1% or less of their mean size) and at most 0.01 eV. It changed one case's Ehrlich–Schwoebel barriers by more, from +0.09 to -0.06 eV by a hop, and from -0.07 to -0.16 by exchange. Wider terraces weren't tried. "], "meanings": "An adsorption energy is from the clean slab and the free atom, and is negative where the atom binds. The terrace's hop runs along the step, between the first and second rows behind the edge's own. A barrier for descending counts from the lowest site at the brink, or from the terrace's if the brink has none. An Ehrlich–Schwoebel barrier is the descent's saddle less that of the terrace's hop. In an exchange the adatom takes the place of an atom of the edge, and pushes it out to the step's foot. Exchange on the terrace and along the foot isn't covered, though on some (100) faces it is the terrace's easier move.", "doubts": ["Some of these results are doubtful; see the notes after them."], "energies_eV": {"barrier for hopping along the step's foot": {"r²SCAN+rVV10": 0.691, "PBEsol": 0.689, "RPBE": 0.653}, "barrier for descending by a hop": {"r²SCAN+rVV10": 2.145, "PBEsol": 2.177, "RPBE": 1.964}, "Ehrlich–Schwoebel barrier, by a hop": {"r²SCAN+rVV10": 1.691, "PBEsol": 1.695, "RPBE": 1.504}, "barrier for descending by exchange": {"r²SCAN+rVV10": 0.792, "PBEsol": 0.725, "RPBE": 0.782}, "Ehrlich–Schwoebel barrier, by exchange": {"PBEsol": 0.242, "RPBE": 0.321}, "energy at the step's foot, from the terrace": {"r²SCAN+rVV10": -0.752, "PBEsol": -0.772, "RPBE": -0.606}, "adsorption energy at the step's foot": {"r²SCAN+rVV10": -5.551, "PBEsol": -6.648, "RPBE": -5.273}}, "agreement_between_methods": ["The barrier for hopping along the step's foot spans 0.038 eV among these 3 methods, or 6% of their mean size.", "The adsorption energy at the step's foot spans 1.375 eV among these 3 methods, or 24% of their mean size.", "Of descent by a hop and descent by exchange, descent by exchange is lower in r²SCAN+rVV10, PBEsol and RPBE.", "They agree on the sign of each energy that more than one of them gives."], "rates_per_second": {"about": "At 25, 100, 250 and 400 °C, for crossing one copy of that saddle from the site that its barrier counts from, by transition-state theory with no tunnelling or recrossing. Every method takes r²SCAN+rVV10's prefactors, which treat the adatom alone, on a held slab, as a quantum harmonic oscillator. The prefactors haven't been checked against measurements, and an error of 0.1 eV in a barrier changes a rate 49-fold at 25 °C and 5.6-fold at 400 °C.", "hopping on the terrace": {"prefactor": "2.1e12, 2.1e12, 2.1e12, 2.1e12 (from vibrations of 1.9, 4.0 and 7.2 THz at the site, and 3.7 and 7.1 THz across the saddle)", "r²SCAN+rVV10": "1.6e0, 4.3e2, 2.6e5, 9.0e6", "PBEsol": "1.4e0, 4.0e2, 2.4e5, 8.5e6", "RPBE": "6.5e0, 1.3e3, 5.8e5, 1.7e7", "fastest_over_slowest": "4.6, 3.4, 2.4, 2"}, "hopping along the step's foot": {"prefactor": "2.6e12, 2.6e12, 2.6e12, 2.6e12 (from vibrations of 2.6, 3.3 and 6.5 THz at the site, and 3.3 and 6.5 THz across the saddle)", "r²SCAN+rVV10": "5.5e0, 1.2e3, 5.8e5, 1.8e7", "PBEsol": "5.9e0, 1.3e3, 6.0e5, 1.8e7", "RPBE": "2.4e1, 4.0e3, 1.3e6, 3.4e7", "fastest_over_slowest": "4.4, 3.3, 2.3, 1.9"}, "descending by a hop": {"prefactor": "4.1e12, 4.0e12, 4.0e12, 4.0e12 (from vibrations of 2.2, 3.9 and 7.0 THz at the site, and 2.7 and 5.6 THz across the saddle)", "r²SCAN+rVV10": "2.3e-24, 4.3e-17, 8.7e-9, 3.5e-4", "PBEsol": "6.5e-25, 1.6e-17, 4.3e-9, 2.0e-4", "RPBE": "2.6e-21, 1.2e-14, 4.8e-7, 7.9e-3", "fastest_over_slowest": "4.0e3, 7.5e2, 1.1e2, 39"}, "descending by exchange": {"prefactor": "2.1e12, 2.1e12, 2.1e12, 2.1e12 (assumed to be that for hopping on the terrace, so these rates may be tenfold off or more)", "r²SCAN+rVV10": "8.6e-2, 4.2e1, 4.9e4, 2.5e6", "PBEsol": "1.2e0, 3.4e2, 2.2e5, 7.8e6", "RPBE": "1.3e-1, 5.8e1, 6.1e4, 2.9e6", "fastest_over_slowest": "14, 8, 4.4, 3.2"}}, "sites_and_saddles_in_r²SCAN+rVV10": {"terrace site": {"nearest_neighbours_A": "1 Mo at 2.38, 1 Mo at 2.40, 1 Mo at 2.71, 1 Mo at 2.86", "distance_beyond_the_edge's_row_A": -3.83, "height_over_the_edge's_row_A": 1.91, "most_displaced_atom_of_the_slab": "Mo, by 0.11 Å", "adatom's_Bader_charge_e": -0.13, "adatom's_Hirshfeld_moment_muB": 0.0, "cell's_moment_muB": 0.98, "change_in_the_work_function_eV": -0.32, "atoms_around_the_adatom_A": "Mo 0.00 0.00 0.00; Mo 0.98 0.85 -2.00; Mo -0.84 -1.66 -1.52; Mo -1.74 0.87 -1.90; Mo 1.89 -1.58 -1.45; Mo 0.05 -0.83 -3.89; Mo 0.05 3.39 -2.46"}, "saddle on the terrace": {"nearest_neighbours_A": "2 Mo at 2.34", "distance_beyond_the_edge's_row_A": -3.79, "height_over_the_edge's_row_A": 1.93, "most_displaced_atom_of_the_slab": "Mo, by 0.12 Å", "adatom's_Bader_charge_e": -0.08, "adatom's_Hirshfeld_moment_muB": 0.0, "cell's_moment_muB": 0.87, "change_in_the_work_function_eV": -0.3, "adatom's_rough_share_of_the_motion_along_the_path": 0.96, "atoms_around_the_adatom_A": "Mo 0.00 0.00 0.00; Mo -0.50 0.97 -2.07; Mo 0.45 -1.68 -1.56; Mo 2.20 0.84 -1.97; Mo -2.23 -1.55 -1.49; Mo 3.14 -1.65 -1.53; Mo -3.20 0.92 -1.99; Mo 1.32 -0.78 -3.91"}, "site at the brink": {"energy_over_the_terrace_site_eV": 0.263, "nearest_neighbours_A": "1 Mo at 2.38, 1 Mo at 2.39, 1 Mo at 2.67, 1 Ta at 2.96", "distance_beyond_the_edge's_row_A": -1.31, "height_over_the_edge's_row_A": 1.86, "most_displaced_atom_of_the_slab": "Mo, by 0.11 Å", "adatom's_Bader_charge_e": -0.18, "adatom's_Hirshfeld_moment_muB": 0.0, "cell's_moment_muB": 1.09, "change_in_the_work_function_eV": -0.26, "atoms_around_the_adatom_A": "Mo 0.00 0.00 0.00; Mo -0.68 -1.68 -1.55; Mo 1.07 0.85 -1.96; Mo -1.69 0.86 -1.88; Ta 2.00 -1.66 -1.42; Mo 0.16 -0.88 -3.84; Ta -3.42 -1.63 -1.51; Mo 0.13 3.35 -2.45"}, "saddle of the descent by a hop": {"energy_over_the_terrace_site_eV": 2.408, "nearest_neighbours_A": "1 Mo at 2.19, 1 Ta at 2.54", "distance_beyond_the_edge's_row_A": 0.82, "height_over_the_edge's_row_A": 1.78, "most_displaced_atom_of_the_slab": "Mo, by 0.09 Å", "adatom's_Bader_charge_e": -0.1, "adatom's_Hirshfeld_moment_muB": 0.17, "cell's_moment_muB": 1.28, "change_in_the_work_function_eV": -0.24, "adatom's_rough_share_of_the_motion_along_the_path": 0.93, "atoms_around_the_adatom_A": "Mo 0.00 0.00 0.00; Mo -1.07 0.48 -1.85; Ta 1.73 0.45 -1.81; Mo 0.70 2.98 -2.29; Mo 0.69 -1.33 -3.64; Ta -3.80 0.45 -1.80"}, "saddle of the descent by exchange": {"energy_over_the_terrace_site_eV": 1.054, "nearest_neighbours_A": "1 Mo at 2.31, 1 Mo at 2.49, 1 Mo at 2.54, 1 Ta at 2.74", "distance_beyond_the_edge's_row_A": -0.91, "height_over_the_edge's_row_A": 1.26, "most_displaced_atom_of_the_slab": "Mo, by 0.92 Å, with its neighbours 1 Mo at 2.31, 1 Mo at 2.40, 1 Mo at 2.76, 1 Ta at 2.82 Å", "adatom's_Bader_charge_e": -0.27, "adatom's_Hirshfeld_moment_muB": 0.0, "cell's_moment_muB": 1.02, "change_in_the_work_function_eV": -0.19, "adatom's_rough_share_of_the_motion_along_the_path": 0.29, "atoms_around_the_adatom_A": "Mo 0.00 0.00 0.00; Mo -0.52 -2.04 -0.94; Mo 1.38 1.47 -1.47; Mo -1.50 1.43 -1.46; Ta 2.28 -1.20 -0.94; Mo 0.32 -0.42 -3.16; Ta -3.19 -1.12 -1.00; Mo -2.37 -0.37 -3.29"}, "site at the step's foot": {"energy_over_the_terrace_site_eV": -0.752, "nearest_neighbours_A": "1 Mo at 2.39, 1 Mo at 2.60, 1 Mo at 2.72, 1 Mo at 2.85, 1 Ta at 2.98", "distance_beyond_the_edge's_row_A": 2.58, "height_over_the_edge's_row_A": -0.16, "most_displaced_atom_of_the_slab": "Mo, by 0.09 Å", "adatom's_Bader_charge_e": -0.19, "adatom's_Hirshfeld_moment_muB": 0.0, "cell's_moment_muB": 1.16, "change_in_the_work_function_eV": -0.06, "atoms_around_the_adatom_A": "Mo 0.00 0.00 0.00; Mo 0.70 0.79 -2.14; Mo -1.13 -1.70 -1.62; Mo -1.09 2.48 -0.30; Mo 1.59 -1.74 -1.60; Ta 1.59 2.51 -0.23; Mo -2.07 0.77 -2.01; Mo 3.41 0.79 -2.04; Mo -0.26 -0.89 -4.02; Mo -0.25 3.32 -2.55"}, "saddle along the step's foot": {"energy_over_the_terrace_site_eV": -0.061, "nearest_neighbours_A": "1 Mo at 2.36, 1 Mo at 2.46, 1 Ta at 2.68", "distance_beyond_the_edge's_row_A": 2.59, "height_over_the_edge's_row_A": -0.19, "most_displaced_atom_of_the_slab": "Mo, by 0.14 Å", "adatom's_Bader_charge_e": -0.19, "adatom's_Hirshfeld_moment_muB": 0.0, "cell's_moment_muB": 1.05, "change_in_the_work_function_eV": -0.03, "adatom's_rough_share_of_the_motion_along_the_path": 0.95, "atoms_around_the_adatom_A": "Mo 0.00 0.00 0.00; Mo -0.41 0.85 -2.16; Mo 0.55 -1.78 -1.62; Ta 0.55 2.61 -0.15; Mo 2.31 0.79 -1.96; Mo -2.17 -1.69 -1.58; Mo -2.16 2.57 -0.28; Mo -3.12 0.79 -1.97; Mo 3.25 -1.70 -1.60; Mo 3.26 2.58 -0.27"}}, "clean_surface": {"work_function_eV": {"r²SCAN+rVV10": 4.43, "PBEsol": 4.42, "RPBE": 4.16}, "largest_Hirshfeld_moment_of_an_atom_muB": {"r²SCAN+rVV10": 0.29, "PBEsol": 0.0, "RPBE": 0.0}}, "free_atom": {"moment_muB": {"r²SCAN+rVV10": 6.0, "PBEsol": 6.0, "RPBE": 6.0}}, "notes_on_the_results": {"doubts": ["The clean slab is magnetic in r²SCAN+rVV10 (up to 0.29 μB on an atom), but not in PBEsol and RPBE. That magnetism may be an error of the functional, which its values then carry."]}, "run_times": ["r²SCAN+rVV10 relaxation of a bulk metal in the DFT code (1 atoms): 9 s on 8 vCPUs (AMD EPYC).", "r²SCAN+rVV10 relaxation of a clean slab (80 atoms): 2,190 s on 16 vCPUs (AMD EPYC).", "search for sites and paths on the learned potential PET-MAD-S v1.6.0 (81 atoms): 674 s on 8 vCPUs (AMD EPYC).", "r²SCAN+rVV10 single points that steer the search in the DFT code, 12 runs (81 atoms): 682 to 3,275 s each on 16 vCPUs (AMD EPYC, Intel Xeon).", "search for sites and paths on the learned potential PET-MAD-S v1.6.0, corrected to the DFT points so far, 5 runs (81 atoms): 184 to 1,138 s each on 8 vCPUs (AMD EPYC, Intel Xeon).", "r²SCAN+rVV10 points that settle a minimum, and its search for lower states, in the DFT code, 4 runs (81 atoms): 1,195 to 2,218 s each on 16 vCPUs (AMD EPYC, Intel Xeon).", "r²SCAN+rVV10 points that settle a saddle, and its search for lower states, in the DFT code, 7 runs (81 atoms): 1,915 to 9,562 s each on 16 vCPUs (AMD EPYC, Intel Xeon).", "r²SCAN+rVV10 single point of a clean slab, with the search for lower states, in the DFT code (80 atoms): 3,085 s on 16 vCPUs (AMD EPYC).", "r²SCAN+rVV10 states of a free atom in the DFT code (1 atoms): 25 s on 8 vCPUs (AMD EPYC).", "r²SCAN+rVV10 single points for the adatom's vibrations in the DFT code, 6 runs (81 atoms): 778 to 3,531 s each on 16 vCPUs (AMD EPYC, Intel Xeon).", "PBEsol relaxation of a bulk metal in the DFT code (1 atoms): 7 s on 8 vCPUs (AMD EPYC).", "PBEsol relaxation of a clean slab, 2 runs (80 atoms): 260 to 384 s each on 16 vCPUs (AMD EPYC, Intel Xeon).", "PBEsol single point of a clean slab, with the search for lower states, in the DFT code (80 atoms): 560 s on 16 vCPUs (Intel Xeon 6975P-C).", "PBEsol states of a free atom in the DFT code (1 atoms): 10 s on 8 vCPUs (AMD EPYC).", "PBEsol points that settle a minimum, and its search for lower states, in the DFT code, 3 runs (81 atoms): 468 to 831 s each on 16 vCPUs (AMD EPYC, Intel Xeon 6975P-C).", "PBEsol points that settle a saddle, and its search for lower states, in the DFT code, 6 runs (81 atoms): 596 to 907 s each on 16 vCPUs (AMD EPYC, Intel Xeon).", "RPBE relaxation of a bulk metal in the DFT code (1 atoms): 7 s on 8 vCPUs (AMD EPYC).", "RPBE relaxation of a clean slab, 2 runs (80 atoms): 300 to 809 s each on 16 vCPUs (Intel Xeon, Intel Xeon 6975P-C).", "RPBE single point of a clean slab, with the search for lower states, in the DFT code (80 atoms): 421 s on 16 vCPUs (AMD EPYC).", "RPBE states of a free atom in the DFT code (1 atoms): 9 s on 8 vCPUs (AMD EPYC).", "RPBE points that settle a minimum, and its search for lower states, in the DFT code, 3 runs (81 atoms): 671 to 2,098 s each on 16 vCPUs (AMD EPYC, Intel Xeon).", "RPBE points that settle a saddle, and its search for lower states, in the DFT code, 6 runs (81 atoms): 712 to 1,597 s each on 16 vCPUs (AMD EPYC, Intel Xeon 6975P-C)."]}